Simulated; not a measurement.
{"formula": "ScAlO3", "space_group": "Pnma", "property": "point defect", "of": {"defect": "Mg on Sc's site"}, "method": {"name": "HSE06 supercell at one k-point, with the atoms held where r²SCAN left them after a search in PBEsol, and corrected for its size", "program": "VASP 6.6.1, with our DFT code for the band gap and the permittivities, and pydefect 0.10.1 for the correction", "known_error": "Only two deep acceptors' levels were checked, which were 0.06 and 0.13 eV deeper than measured; it binds localised holes less deeply than our study in r²SCAN, by up to 2 eV in the widest gaps."}, "notes": ["Charges from +1 to −1 were calculated, in a supercell of 80 atoms whose images lie 9.9 Å apart. There, at one mean-value k-point, away from Γ, VASP relaxed seven defect structures with PBEsol, and then, with r²SCAN, the best at each charge that the defect held. A relaxation stops, often at its first step in the second functional, once it is predicted to gain under 4 meV more in the first or 8 meV in the second, and that gain is counted. One that runs out of steps may have up to 50 meV left. The size correction (after Kumagai and Oba) uses a static permittivity of 16 to 20 by axis.", "This Mg has no valence electron left to give once the defect's charge is −1, so at +1 the further holes are on the host's atoms, some of which may have formed a new bond. Only the nearest neighbours are listed, so longer bonds may be left out.", "The remaining notes are on the crystal's structure and ground state.", "The gap in r²SCAN is typically 20 to 30% too narrow, by our tests."], "caution": "Some of these results are doubtful; see the notes after them.", "values": {"host_band_gap_eV": 6.57, "stable_charges": null, "transition_levels": [{"charges": "+1/0", "above_valence_band_eV": null, "below_conduction_band_eV": null}, {"charges": "0/-1", "above_valence_band_eV": null, "below_conduction_band_eV": null}]}, "structure": {"cell": {"a": 5.223, "b": 7.211, "c": 4.929}, "sites": [["Sc", "4c", 0.0695, 0.25, 0.4784], ["Al", "4a", 0, 0, 0], ["O", "4c", 0.4555, 0.25, 0.6208], ["O", "8d", 0.1947, 0.5617, 0.6915]], "relaxed_in": "r²SCAN", "starting_structure": "a measured one from the Crystallography Open Database"}, "ground_state": {"method": "r²SCAN", "program": "our DFT code", "energy_above_hull_meV_per_atom": 15, "magnetic_order": "none"}, "notes_on_the_results": {"notes": ["VASP then ran HSE06 on three of the defect's structures and on the perfect cell, with the atoms held. Those are the states that were stable in r²SCAN or might become so, and the hybrid hasn't tested any other charge. The valence-band top is the perfect cell's highest level, moved by r²SCAN's step from its k-point to the true top, and the gap of 6.6 eV is HSE06's by our DFT code.", "As the Fermi level rises through the gap, the defect's charge seems to go from +1 to 0, then −1. (+1/0) isn't settled: at a charge of 0, the study in r²SCAN, with self-interaction taken out, traps its hole, and the hybrid binds it less than that study does, and by under 0.6 eV if at all, on a structure from that study. The charge of +1 may not be stable at all, since the state at a charge of 0 may lie lower. (0/−1) isn't settled: at a charge of 0, the study in r²SCAN, with self-interaction taken out, traps its hole, and the hybrid binds it less than that study does, and by under 0.6 eV if at all, on a structure from that study. Whatever that state's energy, the charges +1 and −1 cross 0.50 eV above the valence-band top and 6.07 eV below the conduction-band bottom, so the acceptor level is at least that deep.", "Counting from the valence-band top, the study from r²SCAN's energies, in the same gap, has (0/−1) at 1.00 eV. That study's energy at a charge of 0 isn't plain r²SCAN's, whose self-interaction tends to spread a carrier. The trapped hole's energy is taken from its orbital, as calculated in the same structure without that carrier.", "At a charge of −1, it has 6 O at 2.01 to 2.48 Å, where Sc had 6 O at 2.06 to 2.31 Å. At a charge of +1, it has 6 O at 1.99 to 2.12 Å, where Sc had 6 O at 2.06 to 2.31 Å, and lies 0.4 Å off the site.", "At a charge of +1, HSE06 leaves a force of 1.0 eV/Å, net of any in the perfect cell, on an atom, so that state might gain up to some tenths of an eV by relaxing. With self-interaction taken out, the study in r²SCAN traps a hole 1.00 eV from the valence-band top, at a charge of 0. Methods can differ by half an eV or more on such a carrier, even on one structure.", "These further numbers aren't settled. A state at a charge of 0 isn't counted, since a carrier is bound less than in r²SCAN with its self-interaction taken out. If it is counted, then by HSE06's own states, at +1, 0 and −1, (+1/0) lies 0.43 eV above the valence-band top, and (0/−1) lies 0.56 eV above the valence-band top.", "No starting structure put a second hole into the first one's distortion, so a state with two may lie lower than any here, which would deepen its level or add one.", "HSE06 often makes so wide a gap too narrow, by a few tenths of an eV or, in the widest, by over 2 eV, so levels may lie further from one edge or both than is given, and one just inside the true gap may be missed."]}, "run_times": {"this_property": ["Our DFT code, r²SCAN single point (20 atoms, 72 k-points): 7 s on 4 vCPUs (AMD EPYC).", "Our DFT code, HSE06 single point with band energies (20 atoms, 36 k-points, bands at 4 k-points): 47 s on 16 vCPUs (AMD EPYC).", "Our DFT code, r²SCAN single point with band energies (20 atoms, 96 k-points, bands at 4 k-points): 13 s on 4 vCPUs (AMD EPYC).", "Our DFT code, r²SCAN DFPT Γ-point phonons, permittivity and Born charges with their ground state (20 atoms, 72 k-points, further k-points of its own for the field's response): 28 s on 16 vCPUs (AMD EPYC).", "pydefect, finite-size charge corrections, 17 runs: 2 to 3 s each on 4 vCPUs, summing to 36 s.", "Its runs, timed or not, include those on the perfect crystal, and the semilocal search for the defect's structures."]}}